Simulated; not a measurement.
{"formula": "YAuIn2", "space_group": "P4/mmm", "property": "plasma frequency and Fermi velocity", "method": {"name": "r²SCAN", "program": "The DFT code and BoltzTraP2 26.3.1", "known_error": "In our tests on 28 metals, its plasma frequencies missed the measured ones by 13% in the median and were mostly too high, most of all in the magnets Fe and FeSn, at 1.7 and 2.6 times the measured."}, "notes": ["BoltzTraP2 interpolated the bands from 224 irreducible k-points. The sums over the Fermi surface are at 300 K, without spin–orbit coupling. The plasma frequency is Drude's, unscreened. All electrons are taken to have one mean free path λ, which isn't calculated. Correlations that make electrons heavier are left out."], "caution": "The crystal's structure or ground state is in some doubt; see the notes after the results.", "values": {"plasma_frequency_eV": 6.18, "rms_fermi_velocity_1e5_m_per_s": 8.78, "resistivity_times_mean_free_path_1e-16_ohm_m2": 11.8, "lowest_plasma_frequency_eV": 5.59, "highest_plasma_frequency_eV": 6.46, "resistivity_times_mean_free_path_along_best_axis_1e-16_ohm_m2": 10.9, "resistivity_times_mean_free_path_along_worst_axis_1e-16_ohm_m2": 13.9}, "structure": {"cell": {"a": 4.463, "c": 4.558}, "sites": [["Y", "1a", 0, 0, 0], ["Au", "1c", 0.5, 0.5, 0], ["In", "2e", 0, 0.5, 0.5]], "relaxed_in": "r²SCAN", "starting_structure": "a calculated one from the Alexandria database"}, "ground_state": {"method": "r²SCAN", "program": "dft", "energy_above_hull_meV_per_atom": 96, "magnetic_order": "none"}, "notes_on_the_results": {"notes": ["The plasma frequency is 6.46 eV in the ab plane and 5.59 along c, with a root mean square of 6.18. On their own k-mesh, these sums have 0.43 states per eV and atom at the Fermi level.", "The resistivity times λ is 10.9 × 10⁻¹⁶ Ω m² in the ab plane and 13.9 along c, with a harmonic mean of 11.8.", "The remaining notes are on the crystal's structure and ground state.", "Another structure of this formula, one from Alexandria in space group I4/mmm, lies 62 meV per atom below the crystal."]}, "run_times": {"this_property": ["r²SCAN single point with band energies, 3 runs (4 atoms, 490 k-points): from 12 s (bands at 90 k-points) to 24 s (bands at 320 k-points) on 4 vCPUs (Intel Xeon), summing to 54 s.", "BoltzTraP2, band interpolation and Boltzmann transport, 2 runs (4 atoms, 4 bands): 9 s (90 irreducible k-points) and 12 s (224 irreducible k-points) on 4 vCPUs (AMD EPYC).", "Together these used 5.0 vCPU-minutes."]}}